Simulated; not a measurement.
{"formula": "Mn2CoPtN", "space_group": "P4/mmm", "property": "altermagnetism and spin splitting", "method": {"name": "r²SCAN", "program": "dft", "known_error": "Its classing of a given order agreed with a second analysis for all 137 antiferromagnets in our tests, so it is as sure as the calculated order and structure."}, "notes": ["The values leave out spin–orbit coupling.", "The remaining notes are on the crystal's structure and ground state.", "r²SCAN can give a metal moments that are too large, or that the real one lacks, and can choose the wrong order.", "r²SCAN's large moments on Mn made several metals' volumes over 5% too large in our tests.", "r²SCAN puts the magnetic metals Cr, Fe and Co too low in energy beside many of their compounds, so this crystal's energy above the hull may be too high."], "caution": "The crystal's structure or ground state is in some doubt; see the notes after the results.", "values": {"is_altermagnet": false, "largest_spin_moment_within_a_sphere_μB": 3.22}, "structure": {"cell": {"a": 4.027, "c": 3.701}, "sites": [["Mn", "2e", 0, 0.5, 0.5], ["Co", "1a", 0, 0, 0], ["Pt", "1c", 0.5, 0.5, 0], ["N", "1b", 0, 0, 0.5]], "relaxed_in": "r²SCAN", "starting_structure": "a calculated one from the Alexandria database"}, "ground_state": {"method": "r²SCAN", "program": "dft", "energy_above_hull_meV_per_atom": 65, "magnetic_order": "antiferromagnetic"}, "notes_on_the_results": {"notes": ["In the calculated order, spins are opposed in half of the Co–Mn pairs at 2.73 Å and in half of the Mn–Mn pairs at 2.85 Å. The real crystal's pattern can be another.", "It isn't an altermagnet, since a translation takes one spin's atoms to the other's, which makes the two spins' bands the same at every k-point. None of the orders that were searched is one.", "The remaining notes are on the crystal's structure and ground state.", "In its magnetic order, a distortion strains the crystal by up to 0.2% and shifts atoms by up to 0.10 Å, which is averaged out in the structure that is given."]}}